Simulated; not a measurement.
{"formula": "Y2Ru5InSi2", "space_group": "P4/mbm", "property": "Bader charges", "method": {"name": "r²SCAN, with Bader's analysis of the density", "program": "our DFT code", "known_error": "In our tests on over 100 crystals, our DFT code's and VASP's mean charges of an element differed by 0.01 e in the median, and by about 0.3 e at most, in perchlorates, where our DFT code's match a calculation with all the electrons."}, "notes": ["A Bader charge is not an oxidation state: in a salt it's usually smaller, and in an alloy it also counts how the atoms share the space.", "Our own script averages the atoms' charges, and gives any maximum of the density on a bond between two like atoms of a non-metal or metalloid to those atoms.", "Electrons between the atoms, as in an electride, count as an atom's unless the density has a maximum there."], "structure": {"cell": {"a": 10.043, "c": 3.266}, "sites": [["Y", "4g", 0.1741, 0.6741, 0], ["Ru", "2c", 0, 0.5, 0.5], ["Ru", "8j", 0.0692, 0.215, 0.5], ["In", "2a", 0, 0, 0], ["Si", "4g", 0.3749, 0.8749, 0]], "relaxed_in": "r²SCAN", "starting_structure": "a calculated one from the Alexandria database"}, "values": {"mean_charges_e": {"Y": 1.69, "Ru": -0.97, "In": 0.3, "Si": 0.57}, "mean_basin_volumes_Å3": {"Y": 13.9, "Ru": 19.7, "In": 17.2, "Si": 10.5}}, "ground_state": {"method": "r²SCAN", "program": "our DFT code", "energy_above_hull_meV_per_atom": 2, "magnetic_order": "none"}, "run_times": {"this_property": ["Our DFT code, r²SCAN single point with Bader charges (20 atoms, 288 k-points): 20 s on 16 vCPUs (AMD EPYC)."]}}